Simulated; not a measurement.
{"property": "hyperfine couplings of a paramagnetic defect, as ESR and ENDOR would see them", "host": "Hf₀.₅Zr₀.₅O₂ in hafnia's polar orthorhombic form, with Hf and Zr in alternate (001) planes", "formula": "HfZrO4", "defect": "La on a site of Hf next to Ta on a site of Hf", "symbol": "La_Hf–Ta_Hf", "charge": 1, "spin_S": "1/2", "method": "Every coupling is calculated by DFT, and not measured, in the plane-wave PAW program VASP 6.6.1 (a patched build), with the tensors as in Szász, Hornos, Marsman and Gali (Phys. Rev. B 88, 075202). Each is under its method's name: the screened hybrid HSE06; DD-PBE0, an unscreened hybrid with a share of 1/ε∞ = 0.205 of exact exchange (with ε∞ from r²SCAN in our DFT code); the meta-GGA r²SCAN; or the GGA PBEsol. With less exact exchange a trapped carrier tends to spread further. The cell has 144 sites, on r²SCAN's lattice from our DFT code, with the Γ point alone, a cutoff of 400 eV and the PAW files Hf_sv, La_GW, O, Ta_sv_GW and Zr_sv_GW. The starting structure and the spin came from an earlier search over sites, shapes and spins, in r²SCAN and HSE06 in our DFT code. HSE06 relaxed it at that spin, aiming at forces under 0.05 eV/Å. Each method was then made self-consistent at that one structure and spin, from HSE06's orbitals. The contact term includes VASP's perturbative term for the core's polarisation at O, which VASP finds with a GGA's potential in every method. It leaves out the frozen core's polarisation at Hf, La, Ta and Zr. No quadrupole coupling is given for La, Ta and Hf, as the field gradient there depends too much on the PAW file or on spin–orbit coupling. The calculation is scalar-relativistic, with no spin–orbit coupling, and so has no g shift and no orbital term. It has no vibrations either. Nuclear spins, moments and abundances are from EasySpin's table, after Stone (IAEA INDC(NDS)-0658 and 0650).", "lab_check": "For nuclei other than transition-metal guests' own, the method passed its check against 73 measured couplings of 45 centres: HSE06's median error in a coupling's size was 7%, with 65 within 30%. DD-PBE0's was 7%, r²SCAN's 10% and PBEsol's 19%. HSE06's median error in 16 measured quadrupole couplings' sizes was 8%, and 58 of 71 centres had the point group of their source's model. Signs weren't checked, and many of the measured values were read from abstracts or from others' tables. Another 8 measured centres have no finished calculation.", "known_error": "In tests in HSE06 on a few centres, the largest coupling of the atom with the most spin changed by up to 7% in a cell twice as large (5 centres, in SiC, AlN, Si₃N₄ and HfO₂), by up to 3% with a higher cutoff and finer grids (9 centres), and by under 1% when relaxed further (10). In the first two of those tests, weaker couplings changed by up to 11% and 6%. All of those were at the Γ point. For five more centres in smaller cells of InGaZnO₄, In₂O₃ and ZnO, three of them at a mean-value point, the higher cutoff and finer grids changed none by over 4%. In narrower gaps the spin reaches further, and the errors are larger: for Se⁺ in Si, in PBEsol, 512 sites on a mesh changed the nearest Si's coupling by about 20%, and a weaker one by over a factor of two. Each PAW file was tested on a few small radicals or free ions, against all-electron X2C in PySCF in the same functional, with the coupling's operator by our own code. Each isotope below has VASP's error in a for the worst test with s-like spin, and for the worst with pure p or d spin, whose a comes from polarisation alone, where there was such a test. Those errors are percentages of the all-electron HSE06 value, and a positive one lies on the side away from zero. With p or d spin, much of r²SCAN's and PBEsol's difference from HSE06 in a is this error in the core's treatment, so b and the atoms' spins compare the functionals more fairly. The field gradients weren't tested in that way. Quadrupole couplings of B, Zn, Ga, Ge and In may be somewhat off. Searching 61 defects again, with three times the random moves, found a lower state at 7 of their 183 stable charges (4%).", "definitions": "Couplings are for H = S·A·I, with the state's whole spin S, and include the sign of the isotope's magnetic moment. The isotropic part a is the contact term. The axial part b is half of the dipolar principal value of largest size, so an axial tensor has a + 2b along its axis and a − b across it. At g = 2, 28.0 MHz splits a line by 1 mT. Vzz is the electric field gradient's principal value of largest size, and η is |Vxx − Vyy|/|Vzz|. In the methods other than HSE06, b and Vzz are from the principal values whose axes lie nearest to HSE06's. An atom's spin is the net spin, in electrons, of all the space that is nearer to it than to any other atom, so a vacancy's is shared among its neighbours. The parts by angular momentum are those within its PAW sphere, which misses much of a diffuse orbital and can take in some of a neighbour's. Places are in Å from the defect's middle. They and the axes are in the Cartesian frame of the primitive cell below. A small v is a vacancy.", "notes": ["The search met a lower state, at this charge or another, in which the host had rearranged further or another defect had formed. That state wasn't taken as a start.", "No a is given in r²SCAN for Ta. In the other methods it may be well off too, through the PAW file. ", "A small a of Zr is rough, and wasn't used in finding the point group. The couplings were calculated with VASP's fine grid doubled. "], "structure_in_HSE06": {"in_words": "One La lies on a 7-fold site of Hf, with 8 O at 2.29 to 2.96 Å. One Ta lies on a 7-fold site of Hf, with 7 O at 1.87 to 2.27 Å. Those two atoms are 3.82 Å apart.", "atoms_as_element_x_y_z_spin": ["La -1.40 -1.30 0.03 0.03", "Ta 1.40 1.30 -0.03 0.00", "O 0.60 -0.21 -0.79 0.00", "O 2.36 2.59 -1.25 0.00", "O 1.86 0.30 1.68 0.00", "O 0.04 2.23 1.19 0.00", "O 3.11 0.34 -0.66 0.00", "O 2.61 2.63 1.23 0.00", "O -0.20 2.28 -1.30 0.00", "O -2.79 -2.54 1.35 0.00", "O -2.22 0.71 -0.78 0.52", "O -0.70 -0.37 2.08 0.00", "O -0.13 -2.83 -1.33 0.00", "O -2.98 -2.52 -1.34 0.00", "O 0.01 -2.80 1.33 0.02", "O -3.33 0.18 1.71 0.00", "O -2.85 2.64 -1.24 0.40"]}, "spin_on_all_atoms_by_element": {"HSE06": {"Hf": -0.02, "La": 0.03, "O": 0.99, "Ta": 0.0, "Zr": -0.01}, "DD-PBE0": {"Hf": -0.02, "La": 0.03, "O": 0.99, "Ta": 0.0, "Zr": -0.01}, "r²SCAN": {"Hf": -0.02, "La": 0.03, "O": 0.99, "Ta": 0.0, "Zr": -0.01}, "PBEsol": {"Hf": -0.01, "La": 0.04, "O": 0.98, "Ta": 0.0, "Zr": 0.0}}, "isotopes": {"¹³⁹La": {"I": "7/2", "γ/2π_MHz/T": 6.061, "Q_barn": 0.2, "natural_abundance_percent": 99.91, "tests_on_radicals": {"with pure d spin": "none", "with s-like spin": {"all_electron_a_in_HSE06_MHz": 2920, "VASP's_error_percent": {"HSE06": -8, "r²SCAN": -11, "PBEsol": -17}}, "VASP's_error_in_b_in_HSE06_percent": -2}}, "¹⁸¹Ta": {"I": "7/2", "γ/2π_MHz/T": 5.163, "Q_barn": 3.17, "natural_abundance_percent": 99.988, "tests_on_radicals": {"with pure d spin": {"all_electron_a_in_HSE06_MHz": -978, "VASP's_error_percent": {"HSE06": 28, "r²SCAN": 41, "PBEsol": 19}}}}, "¹⁷O": {"I": "5/2", "γ/2π_MHz/T": -5.774, "Q_barn": -0.0256, "natural_abundance_percent": 0.038, "tests_on_radicals": {"with s-like spin": {"all_electron_a_in_HSE06_MHz": -275, "VASP's_error_percent": {"HSE06": 3, "r²SCAN": 15, "PBEsol": 6}}, "with pure p spin": {"all_electron_a_in_HSE06_MHz": -58.8, "VASP's_error_percent": {"HSE06": 5, "r²SCAN": 69, "PBEsol": 19}}, "VASP's_error_in_b_in_HSE06_percent": 2}}, "¹⁷⁷Hf": {"I": "7/2", "γ/2π_MHz/T": 1.728, "Q_barn": 3.37, "natural_abundance_percent": 18.6, "tests_on_radicals": {"with pure d spin": "none", "with s-like spin": {"all_electron_a_in_HSE06_MHz": 511, "VASP's_error_percent": {"HSE06": 10, "r²SCAN": 10, "PBEsol": 12}}, "VASP's_error_in_b_in_HSE06_percent": -7}}, "⁹¹Zr": {"I": "5/2", "γ/2π_MHz/T": -3.975, "Q_barn": -0.176, "natural_abundance_percent": 11.22, "tests_on_radicals": {"with pure d spin": {"all_electron_a_in_HSE06_MHz": 241, "VASP's_error_percent": {"HSE06": 16, "r²SCAN": 58}}, "with s-like spin": {"all_electron_a_in_HSE06_MHz": -255, "VASP's_error_percent": {"HSE06": -12, "r²SCAN": -9, "PBEsol": -10}}, "VASP's_error_in_b_in_HSE06_percent": 0}}}, "about_the_shells": "No symmetry was imposed on the runs. The approximate point group has those of the crystal's operations that keep the nearby atoms within 0.07 Å (0.2 Å in a flexible network, if its bonds match), and the main spins and their couplings within 15%, in HSE06 or on a mesh if one was run. Spins and tensors are averaged over it, since the supercell and its k-point often have less symmetry than the defect. Where they split like nuclei by more than that, the group found is too low. A shell is the nuclei of one element that lie about as far from the defect's middle and whose principal values match within about 5% of the largest, by symmetry or by chance. Its values are their mean, and its place, neighbours and axis are those of one of them. Only the defect's own atoms, those with the most spin and the most strongly coupled are given, and none that lies nearly as close to the defect's image in the next cell. The values are for one frozen structure, whose spin can be gathered on fewer atoms than ESR finds. A real centre that hops or tunnels between like distortions shows their average, and one on another of the host's sites may differ.", "approximate_point_group": "C1", "shells": [{"nucleus": "¹³⁹La", "count": 1, "role": "the defect's own", "place_Å": "-1.40 -1.30 0.03", "from_the_nearest_atom_with_the_most_spin_Å": 2.32, "neighbours": "8 O at 2.29 to 2.96 Å", "spin_on_each_atom": {"HSE06": 0.031, "DD-PBE0": 0.031, "r²SCAN": 0.032, "PBEsol": 0.035}, "spin_in_its_sphere_in_HSE06": {"s": 0.003, "p": 0.019, "d": 0.006, "f": 0.005}, "isotropic_a_MHz": {"HSE06": 112, "DD-PBE0": 106, "r²SCAN": 119, "PBEsol": 65.9}, "axial_b_MHz": {"HSE06": 47.7, "DD-PBE0": 48.1, "r²SCAN": 50.3, "PBEsol": 51.8}, "principal_values_in_HSE06_MHz": [207, 64.6, 63.8], "axis_of_b_in_HSE06": "-0.38 0.83 -0.40"}, {"nucleus": "¹⁸¹Ta", "count": 1, "role": "the defect's own", "place_Å": "1.40 1.30 -0.03", "from_the_nearest_atom_with_the_most_spin_Å": 3.75, "neighbours": "7 O at 1.87 to 2.27 Å", "spin_on_each_atom": {"HSE06": 0.0, "DD-PBE0": 0.0, "r²SCAN": 0.0, "PBEsol": 0.0}, "isotropic_a_MHz": {"HSE06": -0.42, "DD-PBE0": -0.16, "PBEsol": -0.5}, "axial_b_MHz": {"HSE06": -0.12, "DD-PBE0": -0.12, "r²SCAN": -0.14, "PBEsol": -0.16}, "principal_values_in_HSE06_MHz": [-0.67, -0.37, -0.23], "axis_of_b_in_HSE06": "-0.09 -0.48 0.87"}, {"nucleus": "¹⁷O", "count": 1, "role": "the one with the most spin in HSE06", "place_Å": "-2.22 0.71 -0.78", "neighbours": "1 O at 2.08 Å, 1 Hf at 2.10 Å, 1 Zr at 2.10 Å and 1 La at 2.32 Å", "spin_on_each_atom": {"HSE06": 0.523, "DD-PBE0": 0.513, "r²SCAN": 0.486, "PBEsol": 0.434}, "spin_in_its_sphere_in_HSE06": {"s": 0.011, "p": 0.454}, "isotropic_a_MHz": {"HSE06": -59.4, "DD-PBE0": -54.6, "r²SCAN": -81.9, "PBEsol": -37.9}, "core's_part_of_a_in_HSE06_MHz": 74.0, "axial_b_MHz": {"HSE06": -86.1, "DD-PBE0": -84.3, "r²SCAN": -80.4, "PBEsol": -69.3}, "principal_values_in_HSE06_MHz": [-232, 27.1, 26.1], "axis_of_b_in_HSE06": "-0.20 0.96 -0.18", "quadrupole_coupling_eQVzz/h_MHz": {"HSE06": -8.94, "DD-PBE0": -8.7, "r²SCAN": -7.97, "PBEsol": -6.71}, "η_in_HSE06": 0.38}, {"nucleus": "¹⁷O", "count": 1, "place_Å": "-2.85 2.64 -1.24", "from_the_nearest_atom_with_the_most_spin_Å": 2.08, "neighbours": "1 O at 2.08 Å, 2 Hf at 2.21 to 2.25 Å and 2 Zr at 2.22 to 2.33 Å", "spin_on_each_atom": {"HSE06": 0.403, "DD-PBE0": 0.4, "r²SCAN": 0.384, "PBEsol": 0.358}, "spin_in_its_sphere_in_HSE06": {"s": 0.011, "p": 0.347}, "isotropic_a_MHz": {"HSE06": -70.5, "DD-PBE0": -65.6, "r²SCAN": -84.3, "PBEsol": -46.4}, "core's_part_of_a_in_HSE06_MHz": 56.7, "axial_b_MHz": {"HSE06": -66.1, "DD-PBE0": -65.6, "r²SCAN": -63.1, "PBEsol": -56.7}, "principal_values_in_HSE06_MHz": [-203, -4.56, -4.12], "axis_of_b_in_HSE06": "-0.33 0.94 -0.14", "quadrupole_coupling_eQVzz/h_MHz": {"HSE06": -6.34, "DD-PBE0": -6.28, "r²SCAN": -5.86, "PBEsol": -5.18}, "η_in_HSE06": 0.26}, {"nucleus": "¹⁷⁷Hf", "count": 1, "place_Å": "-4.04 1.31 0.06", "from_the_nearest_atom_with_the_most_spin_Å": 2.1, "neighbours": "7 O at 2.03 to 2.26 Å", "spin_on_each_atom": {"HSE06": -0.013, "DD-PBE0": -0.012, "r²SCAN": -0.011, "PBEsol": -0.008}, "spin_in_its_sphere_in_HSE06": {"s": -0.001, "d": -0.012}, "isotropic_a_MHz": {"HSE06": -25.6, "DD-PBE0": -24.0, "r²SCAN": -21.8, "PBEsol": -17.4}, "axial_b_MHz": {"HSE06": -0.9, "DD-PBE0": -0.87, "r²SCAN": -0.84, "PBEsol": -0.75}, "principal_values_in_HSE06_MHz": [-27.4, -25.5, -23.8]}, {"nucleus": "⁹¹Zr", "count": 1, "place_Å": "-4.30 3.67 -2.57", "from_the_nearest_atom_with_the_most_spin_Å": 4.03, "neighbours": "7 O at 2.03 to 2.29 Å", "spin_on_each_atom": {"HSE06": 0.008, "DD-PBE0": 0.008, "r²SCAN": 0.007, "PBEsol": 0.008}, "spin_in_its_sphere_in_HSE06": {"s": 0.002, "p": 0.003, "d": 0.002}, "isotropic_a_MHz": {"HSE06": -14.0, "DD-PBE0": -13.8, "r²SCAN": -11.8, "PBEsol": -8.52}, "axial_b_MHz": {"HSE06": -5.39, "DD-PBE0": -5.48, "r²SCAN": -5.59, "PBEsol": -5.7}, "principal_values_in_HSE06_MHz": [-24.8, -8.73, -8.54], "axis_of_b_in_HSE06": "0.77 -0.26 0.58", "quadrupole_coupling_eQVzz/h_MHz": {"HSE06": 24.3, "DD-PBE0": 24.3, "r²SCAN": 23.5, "PBEsol": 23.4}, "η_in_HSE06": 0.5}, {"nucleus": "⁹¹Zr", "count": 1, "place_Å": "-1.57 1.32 -2.69", "from_the_nearest_atom_with_the_most_spin_Å": 2.1, "neighbours": "7 O at 2.01 to 2.33 Å", "spin_on_each_atom": {"HSE06": -0.013, "DD-PBE0": -0.012, "r²SCAN": -0.011, "PBEsol": -0.007}, "spin_in_its_sphere_in_HSE06": {"s": -0.003, "d": -0.01}, "isotropic_a_MHz": {"HSE06": 15.0, "DD-PBE0": 13.9, "r²SCAN": 11.9, "PBEsol": 9.66}, "axial_b_MHz": {"HSE06": 0.91, "DD-PBE0": 0.86, "r²SCAN": 0.8, "PBEsol": 0.7}, "principal_values_in_HSE06_MHz": [16.9, 14.9, 13.4], "quadrupole_coupling_eQVzz/h_MHz": {"HSE06": -19.5, "DD-PBE0": -19.4, "r²SCAN": -19.2, "PBEsol": -18.8}, "η_in_HSE06": 0.4}, {"nucleus": "¹⁷O", "count": 1, "place_Å": "-2.19 5.26 -0.73", "from_the_nearest_atom_with_the_most_spin_Å": 4.55, "neighbours": "2 Hf at 2.03 to 2.15 Å and 1 Zr at 2.16 Å", "spin_on_each_atom": {"HSE06": 0.022, "DD-PBE0": 0.024, "r²SCAN": 0.033, "PBEsol": 0.045}, "spin_in_its_sphere_in_HSE06": {"s": 0.001, "p": 0.02}, "isotropic_a_MHz": {"HSE06": -3.56, "DD-PBE0": -3.43, "r²SCAN": -5.45, "PBEsol": -2.78}, "core's_part_of_a_in_HSE06_MHz": 3.23, "axial_b_MHz": {"HSE06": -3.92, "DD-PBE0": -4.25, "r²SCAN": -5.6, "PBEsol": -7.02}, "principal_values_in_HSE06_MHz": [-11.4, 0.4, 0.31], "axis_of_b_in_HSE06": "0.42 0.82 0.40", "quadrupole_coupling_eQVzz/h_MHz": {"HSE06": 1.49, "DD-PBE0": 1.42, "r²SCAN": 1.24, "PBEsol": 1.05}, "η_in_HSE06": 0.49}], "agreement_between_methods": {"about": "Each is against HSE06. The overlap is 1 − Σ|s − s′|/Σ(|s| + |s′|) over all atoms, and is 1 where their spins are the same. The counts and the mean are over the shells above that have a principal value of 5 MHz or more in HSE06, and the mean is of the changes' sizes, in the principal value whose axis lies nearest to that of HSE06's largest. DD-PBE0 has nearly HSE06's share of exact exchange in this host, so their agreement is little test.", "DD-PBE0": {"overlap_of_the_atoms'_spins": 0.99, "shells_with_the_same_sign_of_a": "7 of 7", "same_strongest_shell": true, "mean_change_in_the_largest_principal_value_percent": 4}, "r²SCAN": {"overlap_of_the_atoms'_spins": 0.95, "shells_with_the_same_sign_of_a": "7 of 7", "same_strongest_shell": true, "mean_change_in_the_largest_principal_value_percent": 15}, "PBEsol": {"overlap_of_the_atoms'_spins": 0.87, "shells_with_the_same_sign_of_a": "7 of 7", "same_strongest_shell": true, "mean_change_in_the_largest_principal_value_percent": 28}}, "host_crystal": {"space_group": "Pc", "primitive_cell_Å": ["0.0000 5.0511 0.0000", "-0.0077 0.0000 5.0781", "5.2654 0.0000 -0.0080"], "supercell_matrix": [[-2, 1, -1], [1, -2, -1], [-1, -2, 1]], "nearest_image_Å": 12.5}, "run_times": ["a rough start in PBEsol or PBEsol+U, an HSE06 relaxation, and the couplings in HSE06 and then in the three other methods, in VASP (144 atoms): 14,941 s on 16 vCPUs (Intel Xeon)."]}